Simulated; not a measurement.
{"series": "A free film of a compound in the phase tetragonal (P4₂/nmc) with (110) faces, 6 layers of cations thick, at its crystal's own lattice, with 4 × (H2O taken up) on each face of the cell", "what_changes": "the compound", "about": "These values are gathered from the members' own records, and the series may have further members that aren't given here. A pair of members is compared in the methods that have both. The methods disagree on it if two put it in opposite orders, each by more than any stated margin, and it's otherwise too close to tell if one is within that margin. Signs are counted likewise. A percentage is null where the mean size is within the margin. Agreement between methods doesn't show that they're right.", "quantities": [{"quantity": "the mean surface energy of its two faces, against free H2O at 0 K, in J/m²", "methods_and_checks": ["Single points, in VASP unless another code is named, on r²SCAN+rVV10 structures that the learned potential PET-MAD searched, at 0 K with static nuclei. One-shot HSE06 is HSE06's energy and levels on r²SCAN+rVV10's orbitals, without self-consistency. r²SCAN+rVV10's adsorption energies of water, with no vibrations, against 10 heats measured on oxides' powders: 39% off on average (our mark is 25%), and 10 are too large in size; the changes between them are 59% off (mark 50%), and 26 of 33 go the right way. This missed our marks. r²SCAN+rVV10's adsorption energies of water and ammonia, with no vibrations, against 6 from thermal desorption off single faces of TiO2 and MgO: 24% off on average (our mark is 25%), and 5 are too large in size; the changes between them are 40% off (mark 50%), and 6 of 6 go the right way. This met our marks. r²SCAN+rVV10's surface energies with water, against 7 measured on powders: 62% off on average (our mark is 25%), and 0 are too large in size; the changes between them are 92% off (mark 50%), and 13 of 17 go the right way. This missed our marks. A search with twice the effort, from another seed, found a lower form, by over 0.02 J/m², in 3 of 34 films with an ending or moved ions that keep their phase. The largest gain was 0.09 J/m², or 8% of their mean surface energy. The records give the forms so found, but a film with no such start may have missed as much."], "members": [{"member": "HfO2", "note": "Some of its molecules are on no cation, and its levels depend on how those are turned, so they aren't compared.", "r²SCAN+rVV10": -1.191, "r²SCAN": -1.089, "PBEsol": -1.216, "LDA": -1.925, "one-shot HSE06": -0.794, "HSE06": -0.806}, {"member": "ZrO2", "note": "The bare film that its change counts from is only metastable, 0.54 J/m² over one that has left the phase, in r²SCAN+rVV10. Some of its molecules are on no cation, and its levels depend on how those are turned, so they aren't compared.", "r²SCAN+rVV10": -1.145, "r²SCAN": -1.042, "PBEsol": -1.156, "LDA": -1.844, "one-shot HSE06": -0.755, "HSE06": -0.769}, {"member": "Hf0.5Zr0.5O2", "note": "The bare film that its change counts from is only metastable, 0.64 J/m² over one that has left the phase, in r²SCAN+rVV10. Some of its molecules are on no cation, and its levels depend on how those are turned, so they aren't compared.", "r²SCAN+rVV10": -1.174, "r²SCAN": -1.071, "PBEsol": -1.191, "LDA": -1.891, "one-shot HSE06": -0.779, "HSE06": -0.792}], "agreement": {"margin": 0.02, "all methods": {"on_each_member's_sign": {"agree": 3, "disagree": 0}, "on_each_pair's_order": {"agree": 2, "disagree": 0, "too_close_to_tell": 1}}, "r²SCAN against r²SCAN+rVV10": {"on_each_member's_sign": {"agree": 3, "disagree": 0}, "on_each_pair's_order": {"agree": 2, "disagree": 0, "too_close_to_tell": 1}, "mean_difference": 0.103, "mean_absolute_difference_as_percent_of_the_mean_size": 8.8, "mean_absolute_difference_in_changes_between_members_as_percent_of_their_mean_size": 2.2}, "PBEsol against r²SCAN+rVV10": {"on_each_member's_sign": {"agree": 3, "disagree": 0}, "on_each_pair's_order": {"agree": 2, "disagree": 0, "too_close_to_tell": 1}, "mean_difference": -0.0177, "mean_absolute_difference_as_percent_of_the_mean_size": 1.5, "mean_absolute_difference_in_changes_between_members_as_percent_of_their_mean_size": 30.4}, "LDA against r²SCAN+rVV10": {"on_each_member's_sign": {"agree": 3, "disagree": 0}, "on_each_pair's_order": {"agree": 2, "disagree": 0, "too_close_to_tell": 1}, "mean_difference": -0.717, "mean_absolute_difference_as_percent_of_the_mean_size": 61.3, "mean_absolute_difference_in_changes_between_members_as_percent_of_their_mean_size": 76.1}, "one-shot HSE06 against r²SCAN+rVV10": {"on_each_member's_sign": {"agree": 3, "disagree": 0}, "on_each_pair's_order": {"agree": 2, "disagree": 0, "too_close_to_tell": 1}, "mean_difference": 0.394, "mean_absolute_difference_as_percent_of_the_mean_size": 33.7, "mean_absolute_difference_in_changes_between_members_as_percent_of_their_mean_size": 15.2}, "HSE06 against r²SCAN+rVV10": {"on_each_member's_sign": {"agree": 3, "disagree": 0}, "on_each_pair's_order": {"agree": 2, "disagree": 0, "too_close_to_tell": 1}, "mean_difference": 0.381, "mean_absolute_difference_as_percent_of_the_mean_size": 32.6, "mean_absolute_difference_in_changes_between_members_as_percent_of_their_mean_size": 19.6}}}, {"quantity": "the film's energy over the compound's usual crystal, against free H2O at 0 K, in meV per cation", "methods_and_checks": ["Single points, in VASP unless another code is named, on r²SCAN+rVV10 structures that the learned potential PET-MAD searched, at 0 K with static nuclei. One-shot HSE06 is HSE06's energy and levels on r²SCAN+rVV10's orbitals, without self-consistency. r²SCAN+rVV10's adsorption energies of water, with no vibrations, against 10 heats measured on oxides' powders: 39% off on average (our mark is 25%), and 10 are too large in size; the changes between them are 59% off (mark 50%), and 26 of 33 go the right way. This missed our marks. r²SCAN+rVV10's adsorption energies of water and ammonia, with no vibrations, against 6 from thermal desorption off single faces of TiO2 and MgO: 24% off on average (our mark is 25%), and 5 are too large in size; the changes between them are 40% off (mark 50%), and 6 of 6 go the right way. This met our marks. r²SCAN+rVV10's surface energies with water, against 7 measured on powders: 62% off on average (our mark is 25%), and 0 are too large in size; the changes between them are 92% off (mark 50%), and 13 of 17 go the right way. This missed our marks. A search with twice the effort, from another seed, found a lower form, by over 0.02 J/m², in 3 of 34 films with an ending or moved ions that keep their phase. The largest gain was 0.09 J/m², or 8% of their mean surface energy. The records give the forms so found, but a film with no such start may have missed as much."], "members": [{"member": "HfO2", "note": "Some of its molecules are on no cation, and its levels depend on how those are turned, so they aren't compared.", "r²SCAN+rVV10": -194.5, "r²SCAN": -147.0, "PBEsol": -194.0, "LDA": -406.2, "one-shot HSE06": -59.2, "HSE06": -63.2}, {"member": "ZrO2", "note": "The bare film that its change counts from is only metastable, 0.54 J/m² over one that has left the phase, in r²SCAN+rVV10. Some of its molecules are on no cation, and its levels depend on how those are turned, so they aren't compared.", "r²SCAN+rVV10": -254.2, "r²SCAN": -206.9, "PBEsol": -239.5, "LDA": -452.7, "one-shot HSE06": -111.2, "HSE06": -116.4}, {"member": "Hf0.5Zr0.5O2", "note": "The bare film that its change counts from is only metastable, 0.64 J/m² over one that has left the phase, in r²SCAN+rVV10. Some of its molecules are on no cation, and its levels depend on how those are turned, so they aren't compared.", "r²SCAN+rVV10": -225.4, "r²SCAN": -178.0, "PBEsol": -218.2, "LDA": -431.2, "one-shot HSE06": -86.5, "HSE06": -91.2}], "agreement": {"margin": 3.0, "all methods": {"on_each_member's_sign": {"agree": 3, "disagree": 0}, "on_each_pair's_order": {"agree": 3, "disagree": 0}}, "r²SCAN against r²SCAN+rVV10": {"on_each_member's_sign": {"agree": 3, "disagree": 0}, "on_each_pair's_order": {"agree": 3, "disagree": 0}, "mean_difference": 47.4, "mean_absolute_difference_as_percent_of_the_mean_size": 21.1, "mean_absolute_difference_in_changes_between_members_as_percent_of_their_mean_size": 0.3}, "PBEsol against r²SCAN+rVV10": {"on_each_member's_sign": {"agree": 3, "disagree": 0}, "on_each_pair's_order": {"agree": 3, "disagree": 0}, "mean_difference": 7.47, "mean_absolute_difference_as_percent_of_the_mean_size": 3.3, "mean_absolute_difference_in_changes_between_members_as_percent_of_their_mean_size": 23.8}, "LDA against r²SCAN+rVV10": {"on_each_member's_sign": {"agree": 3, "disagree": 0}, "on_each_pair's_order": {"agree": 3, "disagree": 0}, "mean_difference": -205.0, "mean_absolute_difference_as_percent_of_the_mean_size": 91.4, "mean_absolute_difference_in_changes_between_members_as_percent_of_their_mean_size": 22.1}, "one-shot HSE06 against r²SCAN+rVV10": {"on_each_member's_sign": {"agree": 3, "disagree": 0}, "on_each_pair's_order": {"agree": 3, "disagree": 0}, "mean_difference": 139.0, "mean_absolute_difference_as_percent_of_the_mean_size": 61.9, "mean_absolute_difference_in_changes_between_members_as_percent_of_their_mean_size": 12.9}, "HSE06 against r²SCAN+rVV10": {"on_each_member's_sign": {"agree": 3, "disagree": 0}, "on_each_pair's_order": {"agree": 3, "disagree": 0}, "mean_difference": 134.0, "mean_absolute_difference_as_percent_of_the_mean_size": 59.8, "mean_absolute_difference_in_changes_between_members_as_percent_of_their_mean_size": 10.9}}}, {"quantity": "the energy of the change from the bare film, against free H2O at 0 K, in eV for each (H2O taken up)", "methods_and_checks": ["Single points, in VASP unless another code is named, on r²SCAN+rVV10 structures that the learned potential PET-MAD searched, at 0 K with static nuclei. One-shot HSE06 is HSE06's energy and levels on r²SCAN+rVV10's orbitals, without self-consistency. r²SCAN+rVV10's adsorption energies of water, with no vibrations, against 10 heats measured on oxides' powders: 39% off on average (our mark is 25%), and 10 are too large in size; the changes between them are 59% off (mark 50%), and 26 of 33 go the right way. This missed our marks. r²SCAN+rVV10's adsorption energies of water and ammonia, with no vibrations, against 6 from thermal desorption off single faces of TiO2 and MgO: 24% off on average (our mark is 25%), and 5 are too large in size; the changes between them are 40% off (mark 50%), and 6 of 6 go the right way. This met our marks. r²SCAN+rVV10's surface energies with water, against 7 measured on powders: 62% off on average (our mark is 25%), and 0 are too large in size; the changes between them are 92% off (mark 50%), and 13 of 17 go the right way. This missed our marks. A search with twice the effort, from another seed, found a lower form, by over 0.02 J/m², in 3 of 34 films with an ending or moved ions that keep their phase. The largest gain was 0.09 J/m², or 8% of their mean surface energy. The records give the forms so found, but a film with no such start may have missed as much."], "members": [{"member": "HfO2", "note": "Some of its molecules are on no cation, and its levels depend on how those are turned, so they aren't compared.", "r²SCAN+rVV10": -1.411, "r²SCAN": -1.253, "PBEsol": -1.274, "LDA": -1.695, "one-shot HSE06": -1.079, "HSE06": -1.082}, {"member": "ZrO2", "note": "The bare film that its change counts from is only metastable, 0.54 J/m² over one that has left the phase, in r²SCAN+rVV10. Some of its molecules are on no cation, and its levels depend on how those are turned, so they aren't compared.", "r²SCAN+rVV10": -1.355, "r²SCAN": -1.204, "PBEsol": -1.23, "LDA": -1.65, "one-shot HSE06": -1.048, "HSE06": -1.054}, {"member": "Hf0.5Zr0.5O2", "note": "The bare film that its change counts from is only metastable, 0.64 J/m² over one that has left the phase, in r²SCAN+rVV10. Some of its molecules are on no cation, and its levels depend on how those are turned, so they aren't compared.", "r²SCAN+rVV10": -1.378, "r²SCAN": -1.224, "PBEsol": -1.249, "LDA": -1.669, "one-shot HSE06": -1.06, "HSE06": -1.065}], "agreement": {"margin": 0.03, "all methods": {"on_each_member's_sign": {"agree": 3, "disagree": 0}, "on_each_pair's_order": {"agree": 0, "disagree": 0, "too_close_to_tell": 3}}, "r²SCAN against r²SCAN+rVV10": {"on_each_member's_sign": {"agree": 3, "disagree": 0}, "on_each_pair's_order": {"agree": 1, "disagree": 0, "too_close_to_tell": 2}, "mean_difference": 0.154, "mean_absolute_difference_as_percent_of_the_mean_size": 11.2, "mean_absolute_difference_in_changes_between_members_as_percent_of_their_mean_size": 12.5}, "PBEsol against r²SCAN+rVV10": {"on_each_member's_sign": {"agree": 3, "disagree": 0}, "on_each_pair's_order": {"agree": 1, "disagree": 0, "too_close_to_tell": 2}, "mean_difference": 0.13, "mean_absolute_difference_as_percent_of_the_mean_size": 9.4, "mean_absolute_difference_in_changes_between_members_as_percent_of_their_mean_size": 21.4}, "LDA against r²SCAN+rVV10": {"on_each_member's_sign": {"agree": 3, "disagree": 0}, "on_each_pair's_order": {"agree": 1, "disagree": 0, "too_close_to_tell": 2}, "mean_difference": -0.29, "mean_absolute_difference_as_percent_of_the_mean_size": 21.0, "mean_absolute_difference_in_changes_between_members_as_percent_of_their_mean_size": 19.6}, "one-shot HSE06 against r²SCAN+rVV10": {"on_each_member's_sign": {"agree": 3, "disagree": 0}, "on_each_pair's_order": {"agree": 1, "disagree": 0, "too_close_to_tell": 2}, "mean_difference": 0.319, "mean_absolute_difference_as_percent_of_the_mean_size": 23.1, "mean_absolute_difference_in_changes_between_members_as_percent_of_their_mean_size": 44.6}, "HSE06 against r²SCAN+rVV10": {"on_each_member's_sign": {"agree": 3, "disagree": 0}, "on_each_pair's_order": {"agree": 0, "disagree": 0, "too_close_to_tell": 3}, "mean_difference": 0.314, "mean_absolute_difference_as_percent_of_the_mean_size": 22.8, "mean_absolute_difference_in_changes_between_members_as_percent_of_their_mean_size": 50.0}}}, {"quantity": "the mean surface stress, in N/m", "methods_and_checks": ["Single points, in VASP unless another code is named, on r²SCAN+rVV10 structures that the learned potential PET-MAD searched, at 0 K with static nuclei. One-shot HSE06 is HSE06's energy and levels on r²SCAN+rVV10's orbitals, without self-consistency. It hasn't been checked against measurements. A search with twice the effort, from another seed, found a lower form, by over 0.02 J/m², in 3 of 34 films with an ending or moved ions that keep their phase. The largest gain was 0.09 J/m², or 8% of their mean surface energy. The records give the forms so found, but a film with no such start may have missed as much."], "members": [{"member": "HfO2", "note": "Some of its molecules are on no cation, and its levels depend on how those are turned, so they aren't compared.", "r²SCAN+rVV10": -0.18}, {"member": "ZrO2", "note": "The bare film that its change counts from is only metastable, 0.54 J/m² over one that has left the phase, in r²SCAN+rVV10. Some of its molecules are on no cation, and its levels depend on how those are turned, so they aren't compared.", "r²SCAN+rVV10": -0.01}, {"member": "Hf0.5Zr0.5O2", "note": "The bare film that its change counts from is only metastable, 0.64 J/m² over one that has left the phase, in r²SCAN+rVV10. Some of its molecules are on no cation, and its levels depend on how those are turned, so they aren't compared.", "r²SCAN+rVV10": -0.13}]}]}